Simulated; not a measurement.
{"fragment": "CH3", "formula": "CH3", "covered_by": "CO*, 10 in the cell, or 9.9 a nm²", "face": "Rh(111)", "about": "Part of a network of reactions for the thermal atomic layer deposition of Rh on itself. The slab was cut from the crystal at rev-vdW-DF2's lattice (a = 3.811 Å), and is 6.6 Å thick, with its lowest 50% of atoms held. In rev-vdW-DF2's tests of this slab with Cl, CO and an adatom, a finer k-mesh than the energies' moved an energy of adsorption by up to 0.01 eV (0.6%), a wider cell (where the site was the same) by 0.04 eV (2.1%), and more held layers by 0.06 eV (3.0%), where the percentages are of those energies' mean size. The clean slab has no moment in rev-vdW-DF2, but r²SCAN+rVV10 has a magnetic state that is 3 meV an atom lower, which isn't used.", "method": "Plane-wave PAW DFT in our DFT code. rev-vdW-DF2 made the structures and vibrations, from starts that learned potentials proposed, and r²SCAN+rVV10, optB88-vdW and RPBE are single points on those structures. optB88-vdW is close kin to rev-vdW-DF2, so their agreement shows little. RPBE has no dispersion, so it binds large fragments too weakly, to the slab and to each other. A star marks what is adsorbed. Energies are electronic, with no zero-point energy unless they say so. PET-MAD ran with D3 dispersion. The slab is Rh64, with its lowest 32 atoms held, in a cell of 1.01 nm² by 22.5 Å, with a dipole correction. Its k-mesh is 2×2 shifted for structures and 3×3 shifted for energies, which are extrapolated from a Gaussian smearing of 0.2 eV. Each energy had a search for lower electronic states. rev-vdW-DF2's also tested for a magnet, and the other methods have spin only where it found one. In a bond or a structure the slab's atoms are marked (s) and the layer's (l), and z is from the slab's highest atom under the layer alone. Atoms count as bonded within 1.22 times the sum of their covalent radii plus 0.1 Å, and hollows of different stacking aren't told apart. Wavenumbers are with the slab held still, so by the reduced mass the stretch of a bond to one of its atoms is too low, by up to about half where that atom is much the lighter. The layer is held still too, so the stretch of a heavy atom's bond to one of its light atoms can be several times too low. The layer's copies are spectators, and whatever the equation names is added to them. Every structure has that same count, which stay whole on the slab but are arranged anew, and its energy is taken against the layer alone, as its own search arranged it, which needn't be the lowest way. What is added can squeeze the spectators into the rest of a small cell, which can cost more than on a wide face at this coverage. Only a metal atom that is added, bare or in a complex, may bond to spectators, and not if one of its ligands is their like. Any other bond to one counts as another species, and so as another step. Whether such a layer would form, or last at a process's temperature, isn't tested here.", "the_layer_alone_in_rev-vdW-DF2": {"copies_by_their_bonds": {"C to 3 Rh": 6, "C to 2 Rh": 2, "C to 1 Rh": 2}}, "known_errors": ["Against 9 binding energies of H, O and small molecules on Ru, Rh and Ir, derived from measurements, the mean absolute error was 0.33 eV (29% of the mean size) in rev-vdW-DF2, 0.49 (43%) in r²SCAN+rVV10, 0.33 (29%) in optB88-vdW and 0.29 (25%) in RPBE. In rev-vdW-DF2, all of them were too strong. RPBE's error is mostly that of NH₃ and two alkanes, which it binds too weakly or not at all. In rev-vdW-DF2, 7 differences between them of over 0.2 eV (0.61 on average) were 25% off, and 100% had the right sign. So rev-vdW-DF2 missed our pass mark (0.2 eV and 25%, with differences under 50% off and 85% right in sign). Trends between faces are barely tested. No measured case had a halogen, a precursor or a large ligand, or was on Mo or a compound.", "That check is of clean faces. Among spectators only two values were checked, water's binding among O on Ru and CO's barrier to burning among O on Rh (with 0.44 of a layer, against the measured 0.5), and the mean absolute error was 0.18 eV (20% of the mean size) in rev-vdW-DF2, 0.33 (37%) in r²SCAN+rVV10, 0.18 (21%) in optB88-vdW and 0.27 (30%) in RPBE. These are too few for a pass.", "A lower arrangement may exist. A fragment that is no step's reactant has seldom had such a start.", "Of 161 random states and tops on covered faces, a search twice as long from another seed found one lower by over 0.1 eV for 29 (18%), by 1.12 eV at most, and only a higher one for 25. It found one for 1 of the 2 that had none.", "In 14 random cases with no spin in the narrower cells, VASP's r²SCAN+rVV10 gave the saddles' heights over their two ends within 0.008 eV of this program's on average (1.0% of their mean size), and 0.04 eV at worst."], "search": "The learned potential PET-MAD relaxed 72 starts, and then 32 changes to the lowest. Some were set aside, as it bonded to a spectator (20 starts). Another learned potential relaxed the lowest again. DFT relaxed 5 of the proposed structures.", "reaction": "CH3(g) → CH3*", "its_energy_eV": {"covered": {"rev-vdW-DF2": -1.66, "r²SCAN+rVV10": -1.64, "optB88-vdW": -1.66, "RPBE": -0.64, "range": "1.02 eV, 73% of their mean size (0.02 eV without RPBE)", "signs": "agree"}, "clean": {"rev-vdW-DF2": -2.13, "r²SCAN+rVV10": -2.13, "optB88-vdW": -1.99, "RPBE": -1.41}}, "rise_from_the_clean_face_eV": {"rev-vdW-DF2": 0.47, "r²SCAN+rVV10": 0.49, "optB88-vdW": 0.34, "RPBE": 0.78, "range": "0.44 eV, 85% of their mean size (0.15 eV without RPBE)", "signs": "agree"}, "in_rev-vdW-DF2": {"bonded": "C to 1 Rh", "bonded_on_the_clean_face": "C to 3 Rh", "bonds_to_the_slab_Å": {"C1–Rh(s)": [2.11]}, "own_bonds_Å": {"C1–H2": 1.09, "C1–H3": 1.09, "C1–H4": 1.1}, "bader_charge_e": 0.0, "bader_charges_e": {"C1": -0.14, "H2": 0.06, "H3": 0.06, "H4": 0.03}, "work_function_eV": {"the_layer_alone": 7.07, "with_it": 6.85}, "wavenumbers_cm-1": "194 245 276 426 695 721 1162 1383 1388 2980 3098 3143", "to_the_nearest_spectators_Å": ["H2–O(l) 2.27", "H3–O(l) 2.28", "C1–C(l) 3.10"], "structure_Å": "C1 0.00 0.00 2.01; H2 0.90 0.48 2.40; H3 -0.90 0.49 2.40; H4 0.00 -1.07 2.27; Rh(s) 0.01 0.18 -0.09; O(l) 2.73 1.82 2.52; O(l) -2.74 1.82 2.52; C(l) -2.71 -1.32 1.28"}, "run_times": ["a search for a fragment's layers with the learned potential PET-MAD (104 atoms): 1,546 s on 16 vCPUs (AMD EPYC).", "anneals by molecular dynamics, and relaxations with a learned potential, and not DFT (84 atoms): 80 s on one shared H100.", "relaxations with a learned potential, and not DFT, 2 runs (84 to 88 atoms): 2 to 3 s each on one shared H100.", "rev-vdW-DF2 relaxation of a slab in our DFT code, 9 runs (84 to 88 atoms): 51 to 151 s each on 16 vCPUs (AMD EPYC, Intel Xeon).", "rev-vdW-DF2 single point on a slab in our DFT code, with a search for lower electronic states, 4 runs (84 to 88 atoms): 41 to 332 s each on 16 vCPUs (AMD EPYC, Intel Xeon).", "a search for a fragment's poses with the learned potential PET-MAD (68 atoms): 104 s on 16 vCPUs (AMD EPYC).", "a search for a fragment's poses among spectators with the learned potential PET-MAD (88 atoms): 239 s on 16 vCPUs (AMD EPYC).", "r²SCAN+rVV10 single point on a slab in our DFT code, with a search for lower electronic states, 2 runs (84 to 88 atoms): 127 to 199 s each on 16 vCPUs (AMD EPYC).", "optB88-vdW single point on a slab in our DFT code, with a search for lower electronic states, 2 runs (84 to 88 atoms): 50 to 64 s each on 16 vCPUs (AMD EPYC).", "RPBE single point on a slab in our DFT code, with a search for lower electronic states, 2 runs (84 to 88 atoms): 76 to 116 s each on 16 vCPUs (Intel Xeon).", "rev-vdW-DF2 force constants of an adsorbate by finite differences in our DFT code (88 atoms): 299 s on 16 vCPUs (AMD EPYC)."]}